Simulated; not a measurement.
{"step": "H2* → 2 H*", "covered_by": "Si*, 3 in the cell, or 2.6 a nm²", "face": "NiSi(111)", "about": "Part of a network of reactions for the thermal atomic layer deposition of NiSi on itself. The slab was cut from the crystal at rev-vdW-DF2's lattice (a = 5.156, b = 3.364, c = 5.600 Å), and is 8.2 Å thick, with its lowest 57% of atoms held and Ni and Si outermost. In rev-vdW-DF2 it had the lowest surface energy, by only 1 to 3%, of 39 endings of 9 low-index faces that aren't polar, each in its smallest cell, at chemical potentials midway between those of the film's equilibria with its two neighbouring solids. In rev-vdW-DF2's tests of this slab with Cl, CO and an adatom, a finer k-mesh than the energies' moved an energy of adsorption by up to 0.01 eV (0.8%), a wider cell (where the site was the same) by 0.009 eV (0.7%), and more held layers by 0.03 eV (2.3%), where the percentages are of those energies' mean size.", "method": "Plane-wave PAW DFT in our DFT code. rev-vdW-DF2 made the structures and vibrations, from starts that learned potentials proposed, and r²SCAN+rVV10, optB88-vdW and RPBE are single points on those structures. optB88-vdW is close kin to rev-vdW-DF2, so their agreement shows little. RPBE has no dispersion, so it binds large fragments too weakly, to the slab and to each other. A star marks what is adsorbed. Energies are electronic, with no zero-point energy unless they say so. PET-MAD ran with D3 dispersion. The slab is Ni42Si48, with its lowest 51 atoms held, in a cell of 1.16 nm² by 25 Å, with a dipole correction. Its k-mesh is 2×2 shifted for structures and 3×3 shifted for energies, which are extrapolated from a Gaussian smearing of 0.2 eV. Each energy had a search for lower electronic states. rev-vdW-DF2's also tested for a magnet, and the other methods have spin only where it found one. In a bond or a structure the slab's atoms are marked (s) and the layer's (l), and z is from the slab's highest atom under the layer alone. Atoms count as bonded within 1.22 times the sum of their covalent radii plus 0.1 Å, and hollows of different stacking aren't told apart. Wavenumbers are with the slab held still, so by the reduced mass the stretch of a bond to one of its atoms is too low, by up to about half where that atom is much the lighter. The layer is held still too, so the stretch of a heavy atom's bond to one of its light atoms can be several times too low. The layer serves as the surface. Its atoms stay near their places in the lowest arrangement found in which all touch the slab, and none of the slab's moves by over about 1.8 Å. Each energy is taken against that layer alone. Whatever the equation names is added to the whole layer. Whether such a layer would form, or last at a process's temperature, isn't tested here. Each reactant and product is at its lowest found, in a cell of its own with the whole layer. But H2* was sought by landing the free molecule, so a lower form may lie behind a barrier. A path may pass through such a form, and the values still count from the given one.", "the_layer_alone_in_rev-vdW-DF2": {"copies_by_their_bonds": {"Si to 2 Ni and 3 Si": 3}}, "search": "The learned potential PET-MAD began 18 scans and 40 guesses with the bonds half made, and refined the lowest. DFT tried 3 of its lowest paths, and a lower one may exist. Moves between sites are taken to be faster than the step.", "known_errors": ["Against 15 barriers of small molecules on Ru, Rh, Ir and NiAl, derived from measurements (three are those of functionals that match molecular beams, one of them RPBE), the mean absolute error was 0.41 eV (46% of the mean size) in rev-vdW-DF2, 0.50 (55%) in r²SCAN+rVV10, 0.35 (39%) in optB88-vdW and 0.16 (18%) in RPBE. On average rev-vdW-DF2 put the 7 from the gas 0.56 eV (77%) too low, the 5 splittings on the surface 0.29 eV (31%) too low and the 3 recombinations 0.28 eV (22%) too high. In rev-vdW-DF2, 29 differences between them of over 0.2 eV (0.87 on average) were 58% off, and 86% had the right sign. So rev-vdW-DF2 missed our pass mark (0.2 eV and 25%, with differences under 50% off and 85% right in sign). RPBE met it. Trends between faces are barely tested. No measured case had a halogen, a precursor or a large ligand, or was on Mo or a silicide.", "That check is of clean faces. Among spectators only two values were checked, water's binding among O on Ru and CO's barrier to burning among O on Rh (with 0.44 of a layer, against the measured 0.5), and the mean absolute error was 0.18 eV (20% of the mean size) in rev-vdW-DF2, 0.33 (37%) in r²SCAN+rVV10, 0.18 (21%) in optB88-vdW and 0.27 (30%) in RPBE. These are too few for a pass.", "A lower arrangement may exist. A fragment that is no step's reactant has seldom had such a start.", "Of 161 random states and tops on covered faces, a search twice as long from another seed found one lower by over 0.1 eV for 29 (18%), by 1.12 eV at most, and only a higher one for 25. It found one for 1 of the 2 that had none.", "In 14 random cases with no spin in the narrower cells, VASP's r²SCAN+rVV10 gave the saddles' heights over their two ends within 0.008 eV of this program's on average (1.0% of their mean size), and 0.04 eV at worst."], "outcome": "The top is a saddle that was converged on DFT's forces, with a negative curvature along its mode. DFT relaxations from its two sides gave the structures before and after it. Those could stop at 0.05 eV/Å, so either may be a shelf and no true minimum.", "top_above_the_reactants_eV": {"covered": {"rev-vdW-DF2": 0.5, "r²SCAN+rVV10": 0.44, "optB88-vdW": 0.57, "RPBE": 0.61, "range": "0.17 eV, 32% of their mean size (0.13 eV without RPBE)"}, "clean": {"rev-vdW-DF2": 0.18, "r²SCAN+rVV10": 0.09, "optB88-vdW": 0.25, "RPBE": 0.28}}, "top_above_the_free_molecule_eV": {"covered": {"rev-vdW-DF2": 0.44, "r²SCAN+rVV10": 0.39, "optB88-vdW": 0.49, "RPBE": 0.63, "range": "0.24 eV, 49% of their mean size (0.10 eV without RPBE)", "signs": "agree"}, "clean": {"rev-vdW-DF2": 0.12, "r²SCAN+rVV10": 0.03, "optB88-vdW": 0.17, "RPBE": 0.29}}, "top_above_the_products_eV": {"covered": {"rev-vdW-DF2": 1.13, "r²SCAN+rVV10": 1.27, "optB88-vdW": 1.2, "RPBE": 1.21, "range": "0.14 eV, 12% of their mean size (0.14 eV without RPBE)"}, "clean": {"rev-vdW-DF2": 1.33, "r²SCAN+rVV10": 1.52, "optB88-vdW": 1.39, "RPBE": 1.35}}, "reaction_energy_eV": {"covered": {"rev-vdW-DF2": -0.62, "r²SCAN+rVV10": -0.83, "optB88-vdW": -0.63, "RPBE": -0.59, "range": "0.24 eV, 36% of their mean size (0.21 eV without RPBE)", "signs": "agree"}, "clean": {"rev-vdW-DF2": -1.15, "r²SCAN+rVV10": -1.43, "optB88-vdW": -1.15, "RPBE": -1.08}}, "rise_of_the_top_from_the_clean_face_eV": {"rev-vdW-DF2": 0.32, "r²SCAN+rVV10": 0.35, "optB88-vdW": 0.33, "RPBE": 0.34, "range": "0.03 eV, 9% of their mean size (0.03 eV without RPBE)", "signs": "agree"}, "rates": {"about": "By transition-state theory, at kT/h over the highest in free energy of the top and the two sides, with no tunnelling, diffusion or count of equivalent paths. Where two fragments meet, a constant is per site, and is to be multiplied by both coverages. The adsorbate's atoms vibrate harmonically on a rigid slab, with imaginary modes and those under 50 cm⁻¹ raised to that, which understates the entropy of what is loosely bound. They leave out the layer's own vibrations and the entropy of its arrangements.", "°C": [200, 300, 400], "forward": {"rev-vdW-DF2_zero_point_change_to_the_top_eV": -0.02, "rev-vdW-DF2_prefactor_over_the_top_at_300_°C_per_s": "5.0e+09", "log10_rate_constant_per_s": {"rev-vdW-DF2": [4.7, 5.4, 5.9], "r²SCAN+rVV10": [5.4, 6.0, 6.4], "optB88-vdW": [4.0, 4.9, 5.4], "RPBE": [3.5, 4.5, 5.1], "range": [1.9, 1.5, 1.3], "range_without_RPBE": [1.4, 1.1, 1.0]}}, "backward": {"rev-vdW-DF2_zero_point_change_to_the_top_eV": -0.11, "rev-vdW-DF2_prefactor_over_the_top_at_300_°C_per_s": "7.5e+12", "log10_rate_constant_per_s": {"rev-vdW-DF2": [2.0, 3.9, 5.3], "r²SCAN+rVV10": [0.5, 2.7, 4.2], "optB88-vdW": [1.3, 3.3, 4.8], "RPBE": [1.2, 3.2, 4.7], "range": [1.5, 1.2, 1.1], "range_without_RPBE": [1.5, 1.2, 1.1]}}, "from_the_gas": {"about": "Of an ideal gas that is trapped at every collision, and then either leaves or takes this step, on 15 sites a nm².", "collisions_per_site_and_s_at_10_Pa": [57000.0, 52000.0, 48000.0], "log10_chance_per_collision": {"rev-vdW-DF2": [-6.3, -5.5, -5.0], "r²SCAN+rVV10": [-5.7, -5.0, -4.6], "optB88-vdW": [-6.8, -6.0, -5.3], "RPBE": [-8.3, -7.2, -6.4], "range": [2.6, 2.2, 1.8], "range_without_RPBE": [1.1, 1.0, 0.7]}}}, "in_rev-vdW-DF2": {"apart": {"H2*": "no bond to the slab", "H*": "H to 1 Si"}, "along_the_path": {"before": {"eV_against_the_top_on_the_structures_mesh": -0.49, "parting_H1–H2_Å": 0.75, "bonded": "no bond to the slab"}, "top": {"eV_against_the_top_on_the_structures_mesh": 0.0, "parting_H1–H2_Å": 1.0, "bonded": "H to 1 Si (×2)"}, "after": {"eV_against_the_top_on_the_structures_mesh": -0.8, "parting_H1–H2_Å": 2.82, "bonded": "H to 1 Si (×2)"}}, "at_the_top": {"bonds_to_the_slab_Å": {"H1–Si(s)": [1.77], "H2–Si(l)": [1.78]}, "bader_charge_e": -0.37, "bader_charges_e": {"H1": -0.21, "H2": -0.16}, "work_function_eV": {"the_layer_alone": 4.85, "with_it": 4.78}, "wavenumbers_cm-1": "853i 460 739 863 1114 1244", "structure_Å": "H1 0.00 0.00 1.29; H2 -0.68 -0.71 1.52; Si(s) 0.85 0.46 -0.19; Si(l) -1.40 -2.03 0.57"}}, "notes": ["The two faces' tops are bound in unlike ways, so their difference includes a change of path."], "run_times": ["a search for a fragment's layers with the learned potential PET-MAD (111 atoms): 1,681 s on 16 vCPUs (AMD EPYC).", "anneals by molecular dynamics, and relaxations with a learned potential, and not DFT (93 atoms): 109 s on one shared H100.", "relaxations with a learned potential, and not DFT (93 atoms): 1 s on one shared H100.", "rev-vdW-DF2 relaxation of a slab in our DFT code, 2 runs (93 atoms): 56 to 58 s each on 16 vCPUs (AMD EPYC).", "rev-vdW-DF2 single point on a slab in our DFT code, with a search for lower electronic states, 3 runs (93 to 95 atoms): 19 to 238 s each on 16 vCPUs (AMD EPYC).", "a search for a fragment's poses with the learned potential PET-MAD (95 atoms): 231 s on 16 vCPUs (Intel Xeon).", "a search for a step's saddles with the learned potential PET-MAD (95 atoms): 1,125 s on 16 vCPUs (Intel Xeon).", "rev-vdW-DF2 search for a saddle and its ends in our DFT code, with the learned potential PET-MAD choosing the steps (95 atoms): 1,418 s on 16 vCPUs (Intel Xeon).", "r²SCAN+rVV10 single point on a slab in our DFT code, with a search for lower electronic states, 2 runs (93 to 95 atoms): 116 to 189 s each on 16 vCPUs (AMD EPYC, Intel Xeon).", "optB88-vdW single point on a slab in our DFT code, with a search for lower electronic states, 2 runs (93 to 95 atoms): 39 to 77 s each on 16 vCPUs (AMD EPYC, Intel Xeon).", "RPBE single point on a slab in our DFT code, with a search for lower electronic states, 2 runs (93 to 95 atoms): 36 to 47 s each on 16 vCPUs (AMD EPYC).", "rev-vdW-DF2 force constants of an adsorbate by finite differences in our DFT code (95 atoms): 225 s on 16 vCPUs (AMD EPYC)."]}